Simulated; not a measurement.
{"formula": "In2Se3", "space_group": "Imm2", "property": "infrared spectrum", "method": {"name": "r²SCAN+rVV10, from the harmonic vibrations at Γ and the Born charges, with the response to a field in r²SCAN", "program": "dft", "known_error": "In our tests of r²SCAN on 200 measured infrared and Raman lines of 41 crystals, half of the frequencies were within 1.6% and nine in ten within 7%, soft ones worst, but no intensity was compared with a measurement."}, "notes": ["By symmetry, the optical modes are 2A2, seen in Raman spectra alone; and 4A1 + 2B1 + 4B2, seen in both Raman and infrared spectra.", "Only a few kinds of bond are examined in naming a mode's motion, so it may also stretch others.", "The lines are at their harmonic, transverse frequencies. Stability away from Γ wasn't calculated. Intensities are areas, averaged over directions and for a mole of the formula as it's written. A relative one has the largest as 100, and is null where symmetry forbids the line. Brackets give the direction of the field that is absorbed. Only the main shares of the kinetic energy are given."], "caution": "The crystal's structure or ground state is in some doubt; see the notes after the results.", "structure": {"cell": {"a": 4.084, "b": 12.31, "c": 5.777}, "sites": [["In", "4d", 0, 0.1584, 0], ["Se", "2a", 0, 0, 0.2767], ["Se", "4d", 0, 0.3473, 0.2102]], "relaxed_in": "r²SCAN+rVV10", "starting_structure": "a guess, made by putting other elements into another crystal's structure, and relaxing or resizing it with learned potentials"}, "values": {"infrared_active_lines": 10, "strongest_line_cm-1": 173, "its_intensity_km_per_mol": 296, "total_intensity_km_per_mol": 881, "highest_polar_longitudinal_frequency_cm-1": 255, "lines": [{"frequency_cm-1": 32, "symmetry": "B1 (∥ a)", "relative_intensity": 6, "raman_active": true, "kinetic_energy": "Se 87%"}, {"frequency_cm-1": 57, "symmetry": "A2", "relative_intensity": null, "raman_active": true, "kinetic_energy": "In 73%, Se 27%"}, {"frequency_cm-1": 82, "symmetry": "B2 (∥ b)", "relative_intensity": 0, "raman_active": true, "kinetic_energy": "In 50%, Se 50%"}, {"frequency_cm-1": 92, "symmetry": "A1 (∥ c)", "relative_intensity": 5, "raman_active": true, "kinetic_energy": "In 64%, Se 36%"}, {"frequency_cm-1": 136, "symmetry": "A1 (∥ c)", "relative_intensity": 0, "raman_active": true, "kinetic_energy": "Se 94%"}, {"frequency_cm-1": 173, "symmetry": "B1 (∥ a)", "relative_intensity": 100, "raman_active": true, "kinetic_energy": "Se 62%, In 38%", "motion": "stretches In–Se"}, {"frequency_cm-1": 180, "symmetry": "A2", "relative_intensity": null, "raman_active": true, "kinetic_energy": "Se 73%, In 27%", "motion": "stretches In–Se"}, {"frequency_cm-1": 183, "symmetry": "B2 (∥ b)", "relative_intensity": 0, "raman_active": true, "kinetic_energy": "Se 77%, In 23%"}, {"frequency_cm-1": 191, "symmetry": "B2 (∥ b)", "relative_intensity": 49, "raman_active": true, "kinetic_energy": "Se 61%, In 39%", "motion": "stretches In–Se"}, {"frequency_cm-1": 201, "symmetry": "A1 (∥ c)", "relative_intensity": 72, "raman_active": true, "kinetic_energy": "Se 65%, In 35%", "motion": "stretches In–Se"}, {"frequency_cm-1": 233, "symmetry": "B2 (∥ b)", "relative_intensity": 56, "raman_active": true, "kinetic_energy": "Se 62%, In 38%", "motion": "stretches In–Se"}, {"frequency_cm-1": 234, "symmetry": "A1 (∥ c)", "relative_intensity": 9, "raman_active": true, "kinetic_energy": "Se 54%, In 46%", "motion": "stretches In–Se"}]}, "ground_state": {"method": "r²SCAN+rVV10", "program": "dft", "energy_above_hull_meV_per_atom": 14, "magnetic_order": "none"}, "notes_on_the_results": {"notes": ["The Born charges, as means over directions and each element's atoms, are 2.83 for In and −1.88 for Se. A line's dipole needn't follow from the mean Born charges, since their principal values run from −2.57 to −0.84 for Se.", "The remaining notes are on the crystal's structure and ground state.", "The crystal lies 14 meV per atom above another structure of this formula, one built by analogy with a form of In₂S₃, in space group I4_1/amd.", "Another structure of this formula, a measured one (COD 2106380) in space group P6_1, lies 10 meV per atom below the crystal.", "At its size, the gap in r²SCAN+rVV10 is typically 20 to 40% too narrow, by our tests, and can be under half the real one."]}, "run_times": {"this_property": ["r²SCAN+rVV10 finite-difference Γ-point phonons with their ground state (5 atoms, 243 k-points): 37 s on 16 vCPUs (AMD EPYC).", "r²SCAN DFPT permittivity and Born charges with their ground state (5 atoms, 243 k-points, further k-points of its own for the field's response): 41 s on 16 vCPUs (AMD EPYC).", "Together these used 21 vCPU-minutes."]}}